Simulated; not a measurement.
{"formula": "Sc3AsP2", "space_group": "Pnma", "property": "orbital make-up of the electronic states", "method": {"name": "r²SCAN, with Löwdin's projections of the states", "program": "our DFT code", "known_error": "In our tests on 61 crystals, our DFT code and VASP agreed within 0.05 eV on a centre and 1 point on a share nine times in ten, but another choice of orbitals often changes a share by 10 to 60% of itself, and typically moves a centre by 0.1 eV, or by 0.3 for an early metal's d and 0.7 for a metal's p."}, "notes": ["Our DFT code projects the states on free atoms' orbitals, made orthogonal by Löwdin's method, and our own script averages over energy, so counts and shares are approximate.", "A shell's centre is the mean energy of the middle 80% of its filled states, over all its element's atoms, and its marks are the means around their 10% and 90% points. Its count includes its share of the bonds, so a formally empty shell has one too.", "Energies are from the Fermi level, and states are counted down to −17 eV. A shell may have gaps between its marks, so its centre is a mean and needn't be a level. Weight in a distant band can pull a mark far out, and the centre too.", "Densities of states are of both spins, and are converged to about 5%, except beside narrow peaks and in dips. Those at the Fermi level are averaged over about 0.1 eV, so beside a steep edge they take in its tail.", "The rest of the states lies in shells that aren't named, such as most elements' outer s, or in no orbital, as between the atoms. Most metals' empty p shells aren't projected on, so their neighbours' counts and shares take in part of that weight.", "The d shell of Sc is wide enough to take in part of the neighbours' states, so its weight in the filled states and at the Fermi level can be too high."], "structure": {"cell": {"a": 7.597, "b": 5.372, "c": 11.39}, "sites": [["Sc", "4c", 0.1199, 0.25, 0.0858], ["Sc", "4c", 0.1251, 0.25, 0.7496], ["Sc", "4c", 0.1303, 0.25, 0.4145], ["As", "4c", 0.3744, 0.25, 0.9182], ["P", "4c", 0.375, 0.25, 0.2484], ["P", "4c", 0.3758, 0.25, 0.5837]], "relaxed_in": "r²SCAN", "starting_structure": "a calculated one from the Alexandria database"}, "values": {"filled_shells": {"Sc 3d": {"electrons_per_atom": 1.8, "centre_eV": null, "lower_mark_eV": null, "upper_mark_eV": -1.2}, "As 4s": {"electrons_per_atom": 1.6, "centre_eV": -10.7, "lower_mark_eV": -11.4, "upper_mark_eV": -9.5}, "As 4p": {"electrons_per_atom": 4.0, "centre_eV": -2.58, "lower_mark_eV": -4.2, "upper_mark_eV": -1.2}, "P 3p": {"electrons_per_atom": 4.1, "centre_eV": -2.62, "lower_mark_eV": -4.1, "upper_mark_eV": -1.3}}, "states_at_the_fermi_level_per_eV_per_atom": 0.11, "mean_states_per_eV_per_atom_in_ranges_from_the_fermi_level": {"−1.5 to 0 eV": 0.29, "−0.3 to 0 eV": 0.087, "0 to 0.3 eV": 0.11, "0 to 1.5 eV": 0.25}, "shares_at_the_fermi_level_percent": {"Sc 3d": 58, "P 3p": 24, "As 4p": 14, "the rest": 4}, "states_at_the_fermi_level_per_eV_per_atom_of_its_element": {"Sc 3d": 0.13, "As 4s": 0.0, "As 4p": 0.097, "P 3p": 0.082}}, "ground_state": {"method": "r²SCAN", "program": "our DFT code", "energy_above_hull_meV_per_atom": 7, "magnetic_order": "none"}, "notes_on_the_results": {"notes": ["Part of Sc 3d lies far down, among the s bands, which pull its lower mark down to −7.5 eV, and can pull its centre too, which comes out at −2.58 eV, so neither is given as a value.", "Within 1.5 eV of the Fermi level the density of states, per eV and atom and averaged over about 0.1 eV, is highest (0.79) at the lower end of that range. Within 1.5 eV of the Fermi level it is lowest (0.082) at −0.15 eV."]}, "run_times": {"this_property": ["Our DFT code, r²SCAN single point with density of states (24 atoms, 105 k-points, 648-point k-mesh for the density of states): 84 s on 16 vCPUs (Intel Xeon)."]}}